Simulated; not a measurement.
{"formula": "Y2(CO3)3", "space_group": "I2_13", "property": "thermal expansion", "method": {"name": "the quasi-harmonic approximation to first order (Grüneisen's relation), by finite displacements in r²SCAN", "program": "The DFT code for the forces and stresses, with our own scripts for the phonons and their sums", "known_error": "In our test of r²SCAN on 31 insulators without moments, mostly simple and all bonded in three dimensions, the mean coefficient near 300 K was typically 9% from the measured one, and nine in ten were within 20%."}, "notes": ["The phonons are frozen waves at 3 special wavevectors, in supercells of up to 112 atoms, with the crystal pulled and pushed by up to 0.8%.", "The modes and the stiffness are kept as at 0 K, so above 300 K a real crystal's coefficient usually rises further than these do.", "The full quasi-harmonic approximation, which lets the crystal soften as it swells and here, as a simplification, takes each frequency as a straight line in the strain, tends to overshoot in insulators.", "The listed modes are at the volume of 0 K, and their Grüneisen parameters are for pressure from all sides. A single mode's is less sure than a group's, above all at a low frequency.", "Left out are defects, melting and other changes of phase, and any anharmonicity beyond the modes' shift with strain.", "A mean coefficient is over the directions, and at one temperature unless a range is named. The bulk moduli are Reuss's bound. Those at 0 and 300 K are the static lattice's at those temperatures' volumes, so they have only the softening that comes from swelling. The modes are grouped by frequency, and their Grüneisen parameters are weighted by heat capacity. Those, the thermal pressures and any compliances are at the volume of 0 K with zero-point motion, and the mean coefficient is the thermal pressure over three times the modulus there.", "Wavevectors q are in the reciprocal axes of the conventional cell.", "The remaining notes are on the crystal's structure and ground state.", "The gap in r²SCAN is typically 20 to 30% too narrow, by our tests."], "structure": {"cell": {"a": 9.12}, "sites": [["Y", "8a", 0.0281, 0.0281, 0.0281], ["C", "12b", 0.3371, 0, 0.25], ["O", "12b", 0.4778, 0, 0.25], ["O", "24c", 0.0032, 0.3723, 0.2694]], "relaxed_in": "r²SCAN", "starting_structure": "a guess, made by putting other elements into another crystal's structure, and relaxing or resizing it with learned potentials"}, "values": {"mean_linear_expansion_at_300_K_1e-6_per_K": 4.6, "mean_linear_expansion_by_temperature_1e-6_per_K": {"100 K": 0.9, "200 K": 3.6, "300 K": 4.6, "400 K": 5.1, "500 K": 5.5, "700 K": 5.9, "1000 K": 6.2, "1300 K": 6.4}, "mean_linear_expansion_from_300_to_1000_K_1e-6_per_K": 5.7, "fully_quasi_harmonic_expansion_at_300_K_1e-6_per_K": 4.7, "mean_gruneisen_parameter_at_300_K": 0.51, "mean_frequency_by_third_of_the_modes_cm-1": {"lowest": 141, "middle": 406, "highest": 1183}, "gruneisen_parameter_by_third_of_the_modes": {"lowest": 0.0, "middle": 1.2, "highest": 0.2}, "part_of_mean_expansion_by_third_of_the_modes_1e-6_per_K": {"lowest": 0.1, "middle": 4.4, "highest": 0.1}, "thermal_pressure_at_300_K_MPa_per_K": 0.95, "zero_point_swelling_percent_of_volume": 0.75, "volume_at_300_K_Å3_per_atom": 13.67, "density_at_300_K_g_per_cm3": 3.1, "static_bulk_modulus_GPa": 70, "bulk_modulus_at_0_K_GPa": 69, "bulk_modulus_at_300_K_GPa": 69, "heat_capacity_at_constant_pressure_at_300_K_J_per_K_mol_atoms": 15.4, "specific_heat_at_300_K_J_per_g_K": 0.602, "calculated_wavevectors": [{"at": "q = (1/4, 1/4, 0)", "percent_of_zone": 25.0, "modes_as_cm-1_and_gruneisen_parameter": [[33, -2.1], [47, -0.7], [66, -6.3], [70, -2.3], [72, -5.9], [77, -5.0], [102, 0.5], [111, 0.8], [119, 1.4], [129, 0.1], [133, 0.9], [139, 0.7], [144, -0.2], [149, 0.9], [154, 0.8], [156, 0.4], [158, 0.0], [167, 0.0], [173, -0.19], [176, 0.05], [179, 2.05], [181, 3.19], [187, 0.8], [189, 1.84], [190, 2.56], [195, 1.17], [196, 0.78], [199, 0.77], [204, 1.27], [205, 0.46], [210, 1.87], [212, 0.97], [221, 1.42], [226, 3.07], [230, 2.38], [233, 2.12], [234, 1.42], [254, 1.41], [259, 1.44], [278, 0.88], [281, 0.9], [299, 1.31], [318, 1.01], [331, 0.92], [356, 0.87], [371, 1.31], [380, 1.34], [382, 1.39], [723, 0.31], [726, 0.3], [727, 0.32], [734, 0.35], [734, 0.33], [737, 0.36], [752, 0.19], [761, 0.23], [764, 0.24], [771, 0.25], [773, 0.27], [776, 0.29], [828, -0.01], [828, -0.01], [830, 0.0], [834, 0.0], [837, 0.0], [837, 0.0], [1110, 0.22], [1114, 0.24], [1114, 0.24], [1133, 0.3], [1133, 0.29], [1137, 0.3], [1479, 0.1], [1487, 0.16], [1488, 0.15], [1494, 0.19], [1504, 0.14], [1506, 0.57], [1521, 0.42], [1524, 0.16], [1553, 0.61], [1577, 0.5], [1588, 0.49], [1590, 0.54]]}, {"at": "q = (1/2, 1/4, 1/4)", "percent_of_zone": 50.0, "modes_as_cm-1_and_gruneisen_parameter": [[56, -4.0], [65, -2.9], [75, -2.1], [78, -2.1], [85, -2.6], [94, -1.4], [99, 0.1], [111, 0.9], [117, 0.2], [124, -1.0], [132, 0.4], [135, 0.0], [142, 0.7], [147, 0.8], [153, 0.3], [157, 0.2], [163, 0.2], [167, 0.4], [170, 0.94], [173, 0.84], [177, 0.41], [183, 1.48], [186, 3.42], [189, 1.03], [193, 0.94], [196, 0.52], [197, 2.52], [201, 1.53], [203, 1.76], [207, 2.13], [208, 1.29], [213, 1.27], [218, 2.54], [223, 2.58], [230, 1.38], [234, 1.07], [241, 1.65], [256, 1.19], [262, 1.34], [268, 1.14], [278, 1.05], [288, 1.34], [323, 1.1], [334, 1.0], [354, 1.03], [365, 1.1], [379, 1.26], [381, 1.29], [725, 0.31], [727, 0.31], [729, 0.31], [729, 0.31], [734, 0.34], [734, 0.33], [754, 0.21], [760, 0.23], [768, 0.26], [772, 0.26], [773, 0.27], [774, 0.28], [828, -0.01], [828, -0.01], [830, 0.0], [832, 0.0], [837, 0.0], [838, 0.0], [1114, 0.24], [1114, 0.24], [1124, 0.27], [1124, 0.27], [1133, 0.3], [1133, 0.29], [1479, 0.1], [1482, 0.13], [1487, 0.17], [1497, 0.3], [1499, 0.18], [1510, 0.16], [1523, 0.46], [1528, 0.46], [1541, 0.57], [1575, 0.49], [1593, 0.5], [1596, 0.52]]}, {"at": "q = (3/4, 1/4, 0)", "percent_of_zone": 25.0, "modes_as_cm-1_and_gruneisen_parameter": [[59, -1.3], [64, -4.3], [73, -4.9], [77, 0.0], [87, -0.6], [89, -1.1], [95, 0.5], [107, -0.2], [107, 0.0], [120, -1.3], [132, -0.5], [136, -1.1], [138, -0.1], [141, 0.6], [149, -0.4], [156, 0.8], [162, 0.6], [163, 1.6], [165, 1.0], [168, 0.7], [180, 4.22], [184, 3.22], [190, 0.3], [191, 0.14], [194, 0.95], [196, 2.85], [197, 0.59], [198, 2.54], [201, 1.47], [204, 2.41], [211, 1.42], [213, 1.0], [218, 3.01], [218, 1.54], [224, 1.04], [231, 0.47], [253, 1.05], [258, 1.15], [269, 1.39], [272, 1.28], [283, 1.1], [292, 1.24], [314, 1.08], [323, 1.06], [338, 0.74], [376, 1.33], [383, 1.37], [386, 1.34], [726, 0.32], [726, 0.32], [728, 0.31], [734, 0.33], [735, 0.34], [737, 0.36], [750, 0.19], [753, 0.21], [770, 0.25], [773, 0.25], [774, 0.28], [775, 0.28], [827, -0.01], [828, -0.01], [831, 0.0], [833, 0.0], [836, 0.0], [838, 0.0], [1110, 0.23], [1114, 0.24], [1115, 0.24], [1133, 0.3], [1133, 0.3], [1137, 0.31], [1481, 0.1], [1484, 0.16], [1487, 0.16], [1499, 0.43], [1507, 0.17], [1508, 0.38], [1511, 0.11], [1521, 0.48], [1525, 0.49], [1590, 0.52], [1599, 0.53], [1599, 0.53]]}]}, "ground_state": {"method": "r²SCAN", "program": "dft", "energy_above_hull_meV_per_atom": 0, "magnetic_order": "none"}, "notes_on_the_results": {"notes": ["As a check, a set that samples the zone more coarsely (one special wavevector, in a supercell of 56 atoms) gives a mean coefficient of 4.5 × 10⁻⁶/K and a mean Grüneisen parameter of 0.50, both at 300 K. Both sets were chosen by the learned potentials PET-OMAD and PET-MAD, which give 1.8 and 1.2 × 10⁻⁶/K for the mean coefficient at 300 K, on structures that the potentials relaxed and DFT didn't.", "In the coarser set of wavevectors, the Grüneisen parameters of the groups of modes differ by up to 0.05, and their mean frequencies by up to 1%.", "Modes with a negative Grüneisen parameter, which stiffen as the crystal swells, take 3.0 × 10⁻⁶/K from the mean coefficient, which is 40% of what the rest adds. In the coarser set that share is 42%. They lie at 75 cm⁻¹ on average, with 64% of their kinetic energy on O.", "In DFT the crystal has no imaginary mode at the wavevectors that were calculated for these numbers, near the volume that zero-point motion gives it. It is stable throughout the zone in the learned potentials PET-OMAD, PET-MAD and PET-OMat, on structures that the potentials relaxed and DFT didn't.", "A separate calculation of its harmonic spectrum, by frozen waves, found no imaginary mode at its own wavevectors."]}, "run_times": {"this_property": ["The learned potential PET-OMAD, relaxation, and quasi-harmonic phonons in supercells (28-atom unit cell): 2.1 min on 4 vCPUs (Intel Xeon).", "The learned potential PET-MAD, relaxation, and quasi-harmonic phonons in supercells (28-atom unit cell): 3.3 min on 4 vCPUs (Intel Xeon).", "The learned potential PET-OMat, relaxation, and quasi-harmonic phonons in supercells (28-atom unit cell): 2.5 min on 4 vCPUs (Intel Xeon).", "r²SCAN single point, 18 runs (28 atoms, 4×4×4 k-mesh): 16 to 23 s each on 4 vCPUs (Intel Xeon), summing to 6.0 min.", "r²SCAN single point, 420 runs: from 9 s (56 atoms, 12 k-points) to 4.1 min (112 atoms, 9 k-points) on 16 vCPUs, summing to 4.8 h.", "Together these used 78 vCPU-hours."]}}